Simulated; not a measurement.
{"formula": "La3Au8Ge3", "space_group": "C2/m", "property": "Mössbauer parameters", "of": {"nucleus": "197Au"}, "method": {"name": "r²SCAN", "program": "dft", "known_error": "Those of linear gold(I) were 11 to 38% too small, and those of square-planar gold(III) up to 1.9 mm/s off, most of all where the measured one is near zero."}, "notes": ["Spin–orbit coupling is left out, which can move the gradients at and beside Au. In our tests it moved some heavy elements' by next to nothing, and Bi's in Bi₂Se₃ by over half.", "Where the asymmetry is near 1, the signs and Vzz's axis say little.", "The line was fitted to shifts from −1.47 to +2.45 mm/s, so one outside that range may be further off."], "structure": {"cell": {"a": 16.33, "b": 4.617, "c": 9.327, "beta": 121.96}, "sites": [["La", "2a", 0, 0, 0], ["La", "4i", 0.304, 0, 0.2987], ["Au", "4i", 0.1285, 0, 0.8407], ["Au", "4i", 0.1419, 0, 0.4144], ["Au", "4i", 0.3429, 0, 0.9708], ["Au", "4i", 0.4931, 0, 0.692], ["Ge", "2c", 0, 0, 0.5], ["Ge", "4i", 0.33, 0, 0.6893]], "relaxed_in": "r²SCAN", "starting_structure": "a calculated one from the Alexandria database"}, "values": {"sites": {"Au1": {"isomer_shift_mm_per_s": null, "quadrupole_splitting_mm_per_s": 3.05, "Vzz_1e21_V_per_m2": 28.7, "asymmetry": 0.15, "Vzz_axis": "at 81° to its shortest bond (to Ge)"}, "Au2": {"isomer_shift_mm_per_s": null, "quadrupole_splitting_mm_per_s": -1.06, "Vzz_1e21_V_per_m2": -9.28, "asymmetry": 0.67, "Vzz_axis": "along b"}, "Au3": {"isomer_shift_mm_per_s": null, "quadrupole_splitting_mm_per_s": -2.41, "Vzz_1e21_V_per_m2": -20.3, "asymmetry": 0.88, "Vzz_axis": "at 18° to its shortest bond (to Ge)"}, "Au4": {"isomer_shift_mm_per_s": null, "quadrupole_splitting_mm_per_s": -1.64, "Vzz_1e21_V_per_m2": -13.6, "asymmetry": 0.93, "Vzz_axis": "at 32° to its shortest bond (to Ge)"}}}, "ground_state": {"method": "r²SCAN", "program": "dft", "energy_above_hull_meV_per_atom": 38, "magnetic_order": "none"}, "notes_on_the_results": {"notes": ["The parameters are for atoms at rest. Velocities are for the γ ray of 77.3 keV. The splitting has the sign of eQVzz, for the ground level's tabulated quadrupole moment Q of +547 mb (Stone, IAEA, INDC(NDS)-0833, 2021). A site's number counts its element's sites in the structure's order.", "At Au1 the isomer shift comes out as +4.17 mm/s.", "At Au2 the isomer shift comes out as +3.00 mm/s.", "At Au3 the isomer shift comes out as +3.58 mm/s.", "At Au4 the isomer shift comes out as +1.83 mm/s.", "By Löwdin's projections in the DFT code, Au1's d orbitals hold 9.64 electrons, and dxy + dx²−y² − (dxz + dyz)/2 − dz² is +0.01, with z along the axis of Vzz; Au3's d orbitals hold 9.63 electrons, and dxy + dx²−y² − (dxz + dyz)/2 − dz² is +0.04, with z along the axis of Vzz; Au4's d orbitals hold 9.66 electrons, and dxy + dx²−y² − (dxz + dyz)/2 − dz² is +0.02, with z along the axis of Vzz. These counts move charge from anions to cations, so they compare only between sites with like neighbours, and to about 0.03 electron. A positive imbalance makes Vzz more positive, but uneven p orbitals, which aren't counted, often outweigh it.", "The isomer shift is against a source in Pt, from the density at the nucleus by a straight line that is fitted to the measured shifts of 12 sites. It misses those by nearly a fifth of their range, so the shift isn't given as a value."]}, "run_times": {"this_property": ["r²SCAN single point with electric field gradients (14 atoms, 675 k-points): 60 s on 16 vCPUs (Intel Xeon).", "r²SCAN single point with electric field gradients on a coarser k-mesh as a check (14 atoms, 324 k-points): 3.3 min on 4 vCPUs (Intel Xeon).", "r²SCAN single point (14 atoms, 324 k-points): 29 s on 16 vCPUs (AMD EPYC).", "Together these used 37 vCPU-minutes."]}}